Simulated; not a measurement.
{"formula": "Ag3Bi7S12", "space_group": "C2/m", "property": "elastic stiffness", "method": {"name": "r²SCAN, from the stresses under strains of about 1% with the atoms relaxed, at 0 K", "program": "dft", "known_error": "In our tests of r²SCAN on semiconductors and insulators without moments, the bulk modulus was typically 6% from the measured one (167 crystals), and the shear modulus 4%, mostly too high (57)."}, "notes": ["The constants are the independent ones, in Voigt's notation, with x along a and y in the plane of a and b.", "The first three moduli are a polycrystal's, as Hill's means of Reuss's and Voigt's bounds, and they give the sound speeds and the Debye temperature. The hydrostatic bulk modulus is a single crystal's, in the limit of zero pressure. The minimum conductivity is Cahill's estimate of what vibrations alone would carry in the same solid fully disordered, at high temperature, and isn't the crystal's.", "An elastically stable crystal can still have unstable vibrations.", "The values leave out spin–orbit coupling.", "The remaining notes are on the crystal's structure and ground state.", "The ground state's two gaps alone don't show whether spin–orbit coupling has inverted the bands.", "r²SCAN puts Cu's and Ag's filled d levels too high, so such a compound's gap is typically 0.6 to 1.1 eV too narrow, and can close.", "With spin–orbit coupling a gap in r²SCAN is usually too narrow, unless the bands are inverted, so it needn't be nearer the real one than the gap without."], "values": {"bulk_modulus_GPa": 43.2, "shear_modulus_GPa": 16.2, "young_modulus_GPa": 43.1, "poisson_ratio": 0.33, "elastically_stable": true, "elastic_constants_GPa": {"C11": 55.5, "C12": 29.0, "C13": 38.6, "C22": 85.3, "C23": 29.0, "C33": 86.2, "C44": 6.8, "C55": 19.5, "C66": 22.5, "C15": -10.4, "C25": -5.9, "C35": -14.1, "C46": 0.5}, "density_g_per_cm3": 6.67, "hydrostatic_bulk_modulus_GPa": 39.7, "bulk_modulus_bounds_GPa": [39.7, 46.7], "shear_modulus_bounds_GPa": [13.9, 18.5], "universal_anisotropy_index": 1.8, "bulk_over_shear_modulus": 2.67, "young_moduli_along_x_y_z_GPa": [34.0, 68.8, 55.6], "linear_compressibilities_along_x_y_z_per_TPa": [13.3, 6.17, 5.73], "longitudinal_sound_speed_km_per_s": 3.12, "transverse_sound_speed_km_per_s": 1.56, "mean_sound_speed_km_per_s": 1.75, "debye_temperature_K": 179, "minimum_lattice_thermal_conductivity_W_per_m_K": 0.41}, "structure": {"cell": {"a": 13.394, "b": 4.044, "c": 20.38, "beta": 101.67}, "sites": [["Ag", "2a", 0, 0, 0], ["Ag", "4i", 0.2966, 0, 0.5849], ["Bi", "2c", 0, 0, 0.5], ["Bi", "4i", 0.0792, 0, 0.2335], ["Bi", "4i", 0.2408, 0, 0.9117], ["Bi", "4i", 0.3822, 0, 0.3279], ["S", "4i", 0.0241, 0, 0.3672], ["S", "4i", 0.1241, 0, 0.1123], ["S", "4i", 0.2736, 0, 0.7071], ["S", "4i", 0.3496, 0, 0.4689], ["S", "4i", 0.3615, 0, 0.0287], ["S", "4i", 0.4341, 0, 0.2051]], "relaxed_in": "r²SCAN", "starting_structure": "a calculated one from the Materials Project"}, "ground_state": {"method": "r²SCAN", "program": "dft", "energy_above_hull_meV_per_atom": 4, "magnetic_order": "none"}, "run_times": {"this_property": ["r²SCAN relaxation in a fixed cell for the elastic constants, 9 runs (22 atoms, 108 k-points): from 51 s (5 steps) to 2.1 min (8 steps) on 16 vCPUs (AMD EPYC), summing to 12 min.", "r²SCAN single point for the elastic constants (22 atoms, 108 k-points): 10 s on 16 vCPUs (AMD EPYC).", "Together these used 3.3 vCPU-hours."]}}